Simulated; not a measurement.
{"formula": "NaLi2Ru6O12", "space_group": "P-6", "property": "magnetic ground state among collinear orders", "method": {"name": "r²SCAN", "program": "dft", "known_error": "On oxides and halides that come out as metals without a U in our tests, it told rightly whether a magnet has a net moment or is an antiferromagnet in 25 of 44, and gave moments to 32 of 38 that have no magnetic order. Its competing phases and elements may have used one too. Put on one zero, their energies agreed within 0.13 meV per atom in nine of ten, but about one magnetic run in fifty ended in another state."}, "notes": ["The moments are spins alone, and a site's is that within a sphere whose radius is about 0.4 of its atom's shortest bond. That holds only a third to three quarters of a 4d or 5d ion's spin.", "A label such as Ru1 counts that element's sites, in the structure's order.", "Without a U, r²SCAN can turn an insulating oxide or halide with moments into a metal.", "r²SCAN can give a metal moments that are too large, or that the real one lacks, and can choose the wrong order."], "caution": "Some of these results are doubtful; see the notes after them.", "structure": {"cell": {"a": 9.425, "c": 2.743}, "sites": [["Na", "1a", 0, 0, 0], ["Li", "1c", "1/3", "2/3", 0], ["Li", "1f", "2/3", "1/3", 0.5], ["Ru", "3j", 0.0151, 0.3535, 0], ["Ru", "3k", 0.3608, 0.346, 0.5], ["O", "3j", 0.1112, 0.8061, 0], ["O", "3j", 0.5463, 0.4122, 0], ["O", "3k", 0.1323, 0.5382, 0.5], ["O", "3k", 0.2804, 0.103, 0.5]], "relaxed_in": "r²SCAN", "starting_structure": "a calculated one from the Materials Project"}, "values": {"magnetic_order": "ferrimagnetic", "kind_of_order_is_decided_in_this_method": true, "net_moment_μB_per_formula_unit": 0.91, "magnetisation_T": 0.05, "site_moments_μB": {"Ru1": 0.44, "Ru2": -0.29, "O1": 0.05}, "spin_polarisation_at_fermi_level_percent": -32, "list_of_orders": [{"order": "the ground state's order (spins opposed in none of the Ru–Ru pairs at 2.73 Å, all at 3.16 Å, all at 3.58 Å and none at 5.12 Å)", "energy_meV_per_magnetic_atom": -7.2}, {"order": "spins opposed in all of the Ru–Ru pairs at 2.73 Å, half at 3.16 Å, half at 3.58 Å and none at 5.12 Å", "energy_meV_per_magnetic_atom": -4.1}, {"order": "spins opposed in all of the Ru–Ru pairs at 2.73 Å, half at 3.16 Å, half at 3.58 Å and 2/3 at 5.12 Å", "energy_meV_per_magnetic_atom": -3.9}, {"order": "no moments", "energy_meV_per_magnetic_atom": 0}]}, "ground_state": {"method": "r²SCAN", "program": "dft", "energy_above_hull_meV_per_atom": 46}, "notes_on_the_results": {"notes": ["By their coarse meshes of k-points, the list's energies can be several meV off.", "The polarisation is averaged over about 0.1 eV, and is negative since it favours the minority spin.", "The crystal's relaxation moved far from the starting structure.", "The crystal's relaxation began in space group P-3 with 21 atoms in the primitive cell, and didn't keep that symmetry.", "Another structure of this formula, one from the Materials Project in space group P-1, lies 33 meV per atom below the crystal.", "Spins are parallel out to 2.74 Å, and opposed in all of the Ru1–Ru2 pairs at 3.16 Å and in all at 3.57 Å.", "This is the lowest state found from 13 collinear starts. The list's distances and energies, per Ru, are from rougher runs with fewer k-points, on the structure relaxed from parallel spins. With the two compared states relaxed and with the full k-points, this state lies 15.9 meV per Ru below the state without moments. The list leaves out further states, from +1.7 up.", "This order's structure is far from that of the state with which it's compared, and no relaxation from it ended with parallel spins, so their difference needn't be a coupling of the spins.", "The ground state leaves out spin–orbit coupling, which is strong on Ru, and can change or remove the moments, and with them the order and any gap."]}}